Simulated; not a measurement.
{"title": "H₂O₂ breaking the Si–Si back bond of (*Si)(*SiH)₂SiH, on Si(110), with one H on each top Si atom", "sort": "cleavage of a back bond", "process": "chemical etching, by neutral molecules or atoms in a vacuum, with no ions, light or solvent", "equation": "(*Si)(*SiH)₂SiH + H₂O₂(g) → (*SiH)₂SiH(OH) + *Si(OH)", "notation": "A star marks an atom that is bound to the rest of the solid, a dot a dangling bond, and (g) one molecule or atom in the gas.", "surface": "Si(110), with one H on each top Si atom.", "molecules": ["H₂O₂, hydrogen peroxide"], "series": [{"series": "A molecule breaks one of a surface atom's bonds (the proton's relay: none; the surface: Si(110), with one H on each top Si atom; the site: 1; the bond: to *Si (a back bond); the atom's end groups: H; the atom's bonds to the solid: 3)", "what_changes": "the etchant", "here": "H₂O₂"}, {"series": "A molecule breaks one of a surface atom's bonds (the etchant: H₂O₂; the proton's relay: none; the surface: Si(110), with one H on each top Si atom; the site: 1; the atom's end groups: H; the atom's bonds to the solid: 3; the kind of bond: one to the solid)", "what_changes": "the bond", "here": "to *Si (a back bond)"}, {"series": "A molecule breaks one of a surface atom's bonds (the etchant: H₂O₂; the proton's relay: none; the surface: Si(110), with one H on each top Si atom; the site: 1; the bond: to *Si (a back bond); the atom's bonds to the solid: 3)", "what_changes": "the atom's end groups", "here": "H"}, {"series": "A molecule breaks one of a surface atom's bonds (the etchant: H₂O₂; the proton's relay: none; the atom's end groups: H; the atom's bonds to the solid: 3; the kind of bond: one to the solid)", "what_changes": "the surface and its site, and where an atom has unlike bonds the one that breaks", "here": "Si(110), with one H on each top Si atom; site 1; (*Si)(*SiH)₂SiH; bond to *Si (a back bond)"}], "method": {"slab": "The slab was cut from the bulk crystal, with 5 atomic layers and an H-capped back. The lowest layer and its H are held. For this record DFT relaxed all but the 24 held atoms of the slab's 84 (Si₆₀H₂₄), in a periodic cell of 11.53 by 10.87 Å at 90° (1.25 nm²) that is 25 Å high. The cell's sides and the held atoms' places were set beforehand, with our DFT code, another plane-wave PAW code.", "dft": "Plane-wave PAW DFT in VASP 6.6.1, with a cutoff of 500 eV, a 2×2 mesh of k-points shifted from Γ by 0.5 and 0.5 of a step, Gaussian smearing of 0.01 eV and a dipole correction. Each gas is one molecule in a box, at the same cutoff. The PAW datasets are VASP's H_GW, O_GW_new and Si, whose projectors are applied in real space on slabs. Structures were converged on r²SCAN+rVV10's own forces, to 0.03 eV/Å unless a doubt says otherwise, by our optimiser, in which a learned potential only chooses the next point. Each energy is then a single point from a fresh start, with its total moment held at a whole number. Where a closed shell on a slab had orbitals that polarise easily, or a narrow gap, a start with opposed moments was tried too, and a triplet if that won, if the gap was narrow or, in r²SCAN+rVV10, if one atom had filled and empty levels close together. A molecule with a small gap was tried at other total moments. Other methods began from r²SCAN+rVV10's moments, and on a slab kept an open shell's total. The lowest state is given, and that search can miss a lower one. The values in HSE06-D3(BJ), rev-vdW-DF2 and RPBE are such single points on r²SCAN+rVV10's structures, and not those methods' own minima or saddles. RPBE has no dispersion term, so can put a state that dispersion binds, as it does a large adsorbed molecule, far too high. Short launches in RPBE start each run, seed its spins, and print the charges of r²SCAN+rVV10's orbitals, which they then hold still. Their energies and forces, of which VASP can warn, aren't used. HSE06's exact exchange is on VASP's coarser grid (PRECFOCK = Fast), which by an estimate puts about 1% of such cases off by 0.02 to 0.05 eV, or over 10% of a small value.", "search": "Paths were searched with the potential PET-MAD (PET-MAD-S 1.6, learned from r²SCAN without spin), with D3(BJ) added. From 1 choice of reacting atoms it relaxed 80 poses with the bonds half made, tried to climb from 16 of them to saddles, and drove the bonds from 26 other starts, and found 0 paths. A path, or another reaction altogether, may exist. Beside those counts, a second search from 38 new starts, with another learned potential, offered DFT no further path. Paths that begin after some other reaction were refused. That was so for 8 of the first search's tries, so another reaction may come first. Products with no other broken bond were also sought from every side of the bond. In a further try DFT led the etchant to the bond along 1 open line, which PET-MAD had helped to choose. On a line, one of the etchant's atoms was held near points 0.2 Å apart while the rest relaxed roughly, and was then let go. Saddles were sought freely from the humps of any line that ended as asked. Of 1 start, none gave the step's new bonds with no other change, and 1 took the etchant to another atom or bond.", "zero_point_terms": "They are harmonic, from the vibrations of 14 atoms at and around the reacting bonds, with all the others held. DFT's are from central differences of 0.03 Å, which soften the turning of an X–H, so that a free H₂'s or HF's reads up to about 200i cm⁻¹. "}, "known_errors": ["Where 17 saddles from the same search were set against experiments, mostly for small molecules on silicon and metals, r²SCAN+rVV10's energy from the gas was off by 0.38 eV on average (70% of their mean size), and too low in 16. Against seven measured activation energies of eliminations from silanes, halodisilanes and germanes in the gas, r²SCAN+rVV10 with zero-point terms was off by 0.18 eV on average (8%), and missed our mark on the changes between like reactions (0.28 eV off, or about 100% of their mean size). On those molecules ωB97M-V (7%) and CCSD(T) (5%) met our marks. The highest step of one atom's removal didn't predict the measured activation energies of eight whole etches of Si and SiO₂, and missed our mark. Three of those, all by halogens or their atoms, had a stage for which no path to a stable product was found, and the other five were off by 0.8 eV on average (about 80%). These checks, and any counts of repeated searches, are from calculations in our DFT code, another code. The quickest 26 of 28 steps that were searched afresh in both codes had the same sort of outcome, though in one a search found only a part of the path. Their r²SCAN+rVV10 barriers and other energies differed by a mean 0.018 eV (under 2%), and by at most 0.05 eV but for two reaction energies (0.13 and 0.28 eV), whose searches probably found different products. The other 2 weren't compared.", "In a random 44 steps with a whole barrier, a harder search from another seed moved that by a mean 0.04 eV (3%), and lowered no highest saddle by over 0.05 eV, but in two it found only a barrier 0.3 or 0.5 eV (5 or 48%) higher. Of eight with a partial or stray path, it lowered one by 1.05 eV (75% of those barriers' mean). Of 11 with no barrier, it gave a saddle in one. ", "Energies are electronic ones, extrapolated to no smearing, with no zero-point, thermal or entropy terms and no spin–orbit coupling. They hold for this slab and coverage, and the slab's size wasn't varied for this case."], "doubts": ["In this step both of the molecule's halves form new bonds. A step in which one atom is taken and the rest escapes as a radical wasn't searched, and may be easier."], "reacting_bonds": {"mechanism_searched": "The reacting Si atom gains OH, and the Si atom from which it parts gains OH.", "where_the_product's_search_began": "directly", "bonds_to_form": ["Si49–O85", "Si46–O86"], "bonds_to_break": ["O85–O86", "Si49–Si46"]}, "outcome": "No path for this step was found, so the barrier is unknown. The search ended thus: “The search with the potential found no path.” The product is the lowest that a separate search with the potential found, relaxed by DFT.", "values": [{"quantity": "barrier", "definition": "No path was found.", "eV": null}, {"quantity": "reaction energy", "definition": "The energy of the surface after the step less that of the reactants apart. It's negative where the step releases energy.", "eV": {"r²SCAN+rVV10": -4.44, "HSE06-D3(BJ)": -4.19, "rev-vdW-DF2": -4.16, "RPBE": -3.53}, "agreement": "The slab's 3 methods with dispersion agree on the sign, and span 0.28 eV, or 6% of r²SCAN+rVV10's value. RPBE, without dispersion, has the same sign as r²SCAN+rVV10.", "zero_point_term_to_add_eV": {"r²SCAN+rVV10": 0.05}}], "states": {"about": "All of these are r²SCAN+rVV10's, unless a key names another method. An atom's number is its place in the cell, and a bonded neighbour is any atom within about 1.3 times the sum of the covalent radii, which at a saddle can be a mere contact. Energies count from the surface before the step, with any arriving gas far away. Stiff vibrations are the harmonic ones above 1300 cm⁻¹, of the atoms around the reacting bonds alone. A slab's gap and edges are those of the whole thin slab at its k-points, surface states and underside included, so they aren't the material's own. Those points omit Γ, so they can overstate even the slab's gap, and serve only to compare states. Where a molecule has no bound empty level, its LUMO is a state of its box. The dipole is the whole cell's, and is positive where its positive end is on top. Bader's charges are left out where their basins were doubtful, and on a slab with covalent bonds between like atoms, where their signs can mislead. Hirshfeld's are on another scale, and are usually several times smaller. ", "in_order": [{"state": "the surface before the step", "is": "a minimum", "lengths_Å": {"Si49–Si46": 2.35}, "stiff_vibrations_per_cm": [2145, 2145, 2150], "bonded_neighbours_Å": {"Si46": "Si49 2.35, Si28 2.35, Si37 2.35, Si39 2.35", "Si49": "H73 1.49, Si56 2.34, Si58 2.34, Si46 2.35"}, "hirshfeld_charges_e": {"Si46": 0.0, "Si49": 0.07}, "gap_eV": {"r²SCAN+rVV10": 2.07, "HSE06-D3(BJ)": 2.51}, "band_edges_from_the_vacuum_eV": {"r²SCAN+rVV10": {"highest_filled": -5.31, "lowest_empty": -3.23}, "HSE06-D3(BJ)": {"highest_filled": -5.54, "lowest_empty": -3.03}}, "dipole_e_Å": 0.0}, {"state": "the arriving gas", "is": "a molecule of H₂O₂", "lengths_Å": {"O85–O86": 1.45}, "stiff_vibrations_per_cm": [1326, 1430, 3721, 3733], "bonded_neighbours_Å": {"O85": "H87 0.97, O86 1.45", "O86": "H88 0.97, O85 1.45"}, "hirshfeld_charges_e": {"O85": -0.16, "O86": -0.16}, "homo_lumo_gap_eV": {"r²SCAN+rVV10": 5.91, "HSE06-D3(BJ)": 7.35}}, {"state": "the surface after the step", "is": "a minimum", "energy_eV": -4.44, "lengths_Å": {"Si49–O85": 1.68, "Si46–O86": 1.66, "O85–O86": 2.56, "Si49–Si46": 4.29}, "stiff_vibrations_per_cm": [2123, 2131, 2138, 3544, 3839], "bonded_neighbours_Å": {"Si46": "O86 1.66, Si39 2.34, Si37 2.34, Si28 2.34", "Si49": "H73 1.50, O85 1.68, Si56 2.37, Si58 2.38", "O85": "H87 0.96, Si49 1.68", "O86": "H88 0.98, Si46 1.66"}, "hirshfeld_charges_e": {"Si46": 0.15, "Si49": 0.24, "O85": -0.27, "O86": -0.26}, "gap_eV": {"r²SCAN+rVV10": 2.1, "HSE06-D3(BJ)": 2.53}, "band_edges_from_the_vacuum_eV": {"r²SCAN+rVV10": {"highest_filled": -5.06, "lowest_empty": -2.96}, "HSE06-D3(BJ)": {"highest_filled": -5.3, "lowest_empty": -2.77}}, "dipole_e_Å": 0.17}]}, "structures": {"about": "Positions in Å of the reacting groups and the atoms that hold them, with the vacuum along +z. The minima and saddles are r²SCAN+rVV10's. The slab is periodic in its plane, so two bonded atoms may be printed a cell apart.", "the surface before the step": "Si28 5.77 4.08 11.04; Si37 3.84 1.36 12.96; Si39 7.69 1.36 12.96; Si46 5.77 2.72 12.96; Si49 5.77 4.09 14.87; Si56 3.84 5.43 14.87; Si58 7.69 5.43 14.87; H73 5.77 3.21 16.08", "the surface after the step": "Si28 5.76 4.08 11.04; Si37 3.82 1.31 12.91; Si39 7.71 1.31 12.91; Si46 5.76 2.61 12.86; Si49 5.76 5.30 16.20; Si56 3.72 5.73 15.07; Si58 7.80 5.73 15.06; H73 5.78 6.19 17.40; O85 5.69 3.73 16.80; O86 5.76 3.52 14.25; H87 6.19 3.56 17.60; H88 5.78 3.04 15.10"}, "run_times": ["search for the step's paths with the learned potential PET-MAD and D3(BJ), 2 runs (88 atoms): 2,670 to 4,457 s each on 16 vCPUs (AMD EPYC).", "starts for a second search with the learned potential PET-MAD and D3(BJ), 2 runs (88 atoms): 280 to 442 s each on 8 vCPUs (AMD EPYC).", "searches for saddles and their ends with a learned potential, and not DFT, 2 runs (88 atoms): 76 to 246 s each on one shared H100.", "search for the lowest product with the learned potential PET-MAD and D3(BJ) (88 atoms): 534 s on 16 vCPUs (AMD EPYC).", "single points of a molecule or a capped cluster in HSE06-D3(BJ), ωB97M-V, r²SCAN+rVV10, in a triple-zeta basis, in PySCF, 4 runs (4 to 27 atoms): 19 to 300 s each on 8 vCPUs (AMD EPYC, Intel Xeon).", "CCSD(T) of a molecule or a capped cluster in a triple-zeta basis, with MP2 in a quadruple-zeta one, in PySCF, 3 runs (23 to 27 atoms): 494 to 1,701 s each on 16 vCPUs (AMD EPYC, Intel Xeon).", "CCSD(T) of a molecule or a capped cluster in a triple-zeta basis, with MP2 in a quadruple-zeta one, in PySCF (4 atoms): 10 s on 8 vCPUs (AMD EPYC).", "search for open lines to the bond with the learned potential PET-MAD and D3(BJ) (88 atoms): 501 s on 16 vCPUs (Intel Xeon).", "search for an intact product with the learned potential PET-MAD and D3(BJ) (88 atoms): 392 s on 16 vCPUs (Intel Xeon)."]}